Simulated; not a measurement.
{"formula": "K3Ce2ZrSe6", "space_group": "C2/m", "property": "altermagnetism and spin splitting", "method": {"name": "r²SCAN+rVV10", "program": "dft", "known_error": "Its classing of a given order agreed with a second analysis for all 137 antiferromagnets in our tests, so it is as sure as the calculated order and structure."}, "notes": ["The remaining notes are on the crystal's structure and ground state.", "r²SCAN leaves the 4f electron of trivalent Ce at the Fermi level, which can make an insulator a metal. A partly filled 4f shell has several states in r²SCAN, and a calculation can end in one that is up to 0.1 eV per atom above the lowest.", "Beside the open 4f shell of trivalent Ce, Eu or Yb, the gap in r²SCAN+rVV10 usually opens at the 4f levels, and was 4 to 8 times too narrow in our tests on five oxides.", "r²SCAN+rVV10 can choose the wrong magnetic order, or give one to a crystal that really has none."], "structure": {"cell": {"a": 7.378, "b": 12.601, "c": 7.943, "beta": 107.51}, "sites": [["K", "2a", 0, 0, 0], ["K", "4g", 0, 0.3304, 0], ["Ce", "4h", 0, 0.1707, 0.5], ["Zr", "2d", 0, 0.5, 0.5], ["Se", "4i", 0.2584, 0, 0.706], ["Se", "8j", 0.2304, 0.343, 0.7123]], "relaxed_in": "r²SCAN+rVV10", "starting_structure": "a calculated one from the Alexandria database"}, "values": {"is_altermagnet": false, "largest_spin_moment_within_a_sphere_μB": 1.05}, "ground_state": {"method": "r²SCAN+rVV10", "program": "dft", "energy_above_hull_meV_per_atom": 36, "magnetic_order": "antiferromagnetic"}, "notes_on_the_results": {"notes": ["In the calculated order, Zr spins are opposed in all of the Zr–Zr pairs at 7.30 Å and in none at 7.38 Å. In the calculated order, Ce spins are opposed in all of the Ce–Ce pairs at 4.20 Å and in none at 4.30 Å. The real crystal's pattern can be another.", "It isn't an altermagnet, since a translation takes one spin's atoms to the other's, which makes the two spins' bands the same at every k-point. None of the orders that were searched is one."]}}